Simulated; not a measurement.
{"material": "amorphous Ge₁₃Se₅₁Te₃₆", "family": "infrared chalcogenide glasses", "design": {"base": "Se", "second": "Te", "second_percent": 36, "third": "Ge", "third_percent": 13, "fourth": null, "fourth_percent": 0}, "nominal_atomic_percent": {"Ge": 13.0, "Se": 51.0, "Te": 36.0}, "method": "One cell of this glass, which learned potentials quenched from the melt and DFT then relaxed. One cell's values scatter about the glass's. The melts were cooled under a load, which was chosen to bring six trial glasses near their measured densities. So fast a quench leaves more disorder than a real glass has, and the composition may really crystallise or unmix. VASP then calculated the cells in r²SCAN+rVV10 at one k-point, without spin. A cell counts as relaxed if no force is over 0.15 eV/Å. A learned potential proposes how the ions follow a strain or a field, and directions in which it slides are pinned. That can leave one cell's modulus a fifth too high. The moduli are Voigt's averages, an upper bound. Neighbours are counted within 0.4 Å of the sum of their covalent radii but not across four-membered rings, and their means are over the atoms. The mean bond length averages each kind of bond's median. The formation energy is from the elements' crystals and molecules, whose runs had their own cutoff and k-meshes, with no correction. The electrons' responses are plain r²SCAN's. The spectrum is of independent electrons on a finer mesh, with the empty bands raised by HSE06's shift. Tauc's line is fitted where α is 100,000 to 400,000 per cm. The index is at 1550 nm, from that spectrum alone. The index leaves out the defects' absorption, below the Tauc gap or under 0.25 eV in r²SCAN. A nearly gapless cell's index can be a fifth from the others'.", "check_against_measurements": {"summary": "Against measurements on chalcogenide films and glasses, this method's mean error, and its root-mean-square error in a change, were: density 3% low and 4% (32 cases, and 1 with no value); Young's modulus 14% low and 20% (32 cases); index 7% high and 11% (18 cases); dielectric constant κ 4% high and 24% (8 cases, and 2 with no value); Tauc gap 22% low and 29% (27 cases). Over amorphous materials of all sorts, they were 1% high and 2% for 50 bond lengths, and 1% high and 13% for 53 coordination numbers. Between like materials the Tauc gap did no better than predicting no change. There were too few cases to judge dielectric constant κ. No formation energy or thermal conductivity was compared.", "properties": {"density": {"bar": "met", "least_change_taken_as_resolved": "10%"}, "Young's modulus": {"bar": "missed, with an error in a change of 20%, against a bar of 13% and 44% for predicting no change", "least_change_taken_as_resolved": "22%"}, "refractive index": {"bar": "missed, with an error in a change of 11%, against a bar of 3.5% and 22% for predicting no change", "least_change_taken_as_resolved": "13%"}, "mean bond length": {"bar": "missed, with an error in a change of 2.7% among films, against a bar of 2% and 22% for predicting no change", "least_change_taken_as_resolved": "4%"}, "mean coordination number": {"bar": "missed, with an error in a change of 13% (15% among films), against a bar of 10% and 69% for predicting no change", "least_change_taken_as_resolved": "17%"}}, "failed": {"Tauc gap, between like materials": "an error in a change of 29%, against a bar of 9% and 24% for predicting no change"}}, "atoms_in_the_cell": {"Ge": 13, "Se": 51, "Te": 36}, "density_g_per_cm3": 4.847, "youngs_modulus_gpa": 16.488, "mean_coordination": 2.42, "mean_bond_length_angstrom": 2.529, "formation_energy_ev_per_atom": -0.017, "refractive_index": 3.316, "tauc_gap_ev": 1.025, "bulk_modulus_gpa": 12.171, "shear_modulus_gpa": 6.47, "hse06_gap_between_levels_at_gamma_ev": 0.672, "failures": ["It gave no response to a field. Its Born charges missed their sum rule by over 0.1 e an atom, as a stalled run's can, and it is left out."], "structure_from_the_learned_potential": {"cubic_cell_side_angstrom": 14.854, "positions_angstrom": {"Ge": [[7.527, 9.398, 2.702], [3.375, 7.411, 7.519], [6.698, 14.149, 7.314], [1.479, 0.844, 3.443], [3.403, 8.96, 10.884], [8.48, 13.305, 11.593], [13.875, 10.933, 10.772], [1.724, 2.471, 9.898], [6.571, 7.894, 5.931], [3.659, 5.587, 10.57], [5.525, 11.308, 5.168], [0.111, 3.224, 2.048], [11.462, 2.201, 1.663]], "Se": [[6.937, 13.995, 1.625], [1.039, 11.37, 9.541], [1.705, 3.168, 3.849], [6.72, 1.681, 7.38], [3.955, 5.222, 8.209], [10.717, 2.636, 7.012], [6.54, 13.456, 5.018], [7.669, 8.375, 0.531], [7.289, 6.373, 7.581], [5.154, 8.629, 12.464], [13.984, 10.371, 13.091], [7.323, 1.869, 11.444], [13.619, 2.894, 11.87], [2.891, 2.003, 7.856], [13.02, 9.017, 9.633], [6.681, 14.585, 12.542], [0.236, 14.563, 5.107], [12.956, 5.409, 6.434], [7.594, 11.175, 11.24], [1.924, 7.128, 11.073], [7.974, 7.452, 4.052], [5.228, 4.393, 4.89], [9.182, 11.1, 2.804], [4.968, 13.358, 8.728], [7.048, 10.148, 6.589], [0.605, 4.577, 0.202], [13.169, 6.756, 12.688], [3.264, 11.433, 5.875], [12.855, 3.616, 3.009], [4.138, 5.725, 14.485], [1.055, 0.5, 11.06], [14.778, 12.519, 1.464], [2.601, 11.158, 11.292], [4.332, 9.195, 8.703], [9.813, 3.703, 0.826], [5.522, 2.673, 1.691], [5.364, 10.335, 2.994], [3.218, 3.486, 11.487], [1.024, 7.59, 7.345], [12.506, 1.095, 14.642], [8.867, 13.324, 7.879], [10.107, 13.3, 13.362], [12.251, 12.254, 4.37], [9.267, 14.675, 9.756], [13.998, 10.763, 4.809], [9.497, 9.498, 14.433], [3.471, 14.463, 3.085], [6.719, 3.211, 13.246], [10.733, 0.335, 2.892], [4.288, 7.635, 5.327], [0.35, 0.977, 1.334]], "Te": [[12.711, 12.965, 7.879], [5.439, 1.868, 5.143], [2.27, 12.221, 3.566], [3.418, 7.389, 1.435], [5.989, 6.458, 11.428], [3.983, 11.81, 14.547], [0.635, 5.1, 6.722], [12.184, 12.873, 10.578], [10.109, 11.184, 5.213], [2.963, 14.334, 7.407], [11.872, 4.585, 12.538], [7.511, 1.562, 0.404], [8.55, 1.263, 3.96], [0.114, 9.824, 2.38], [9.716, 7.219, 7.526], [8.939, 9.676, 9.515], [13.381, 6.881, 0.526], [10.336, 1.011, 13.285], [11.584, 9.199, 1.092], [9.485, 3.342, 9.156], [9.426, 3.623, 5.011], [0.686, 12.34, 13.924], [13.452, 0.78, 8.446], [1.416, 8.585, 14.781], [3.493, 14.748, 11.652], [14.41, 3.921, 9.547], [3.324, 14.492, 14.391], [12.895, 7.72, 5.269], [10.585, 5.765, 9.916], [6.553, 4.871, 2.743], [14.751, 6.989, 3.397], [13.595, 1.713, 5.891], [10.719, 6.161, 1.324], [11.007, 8.822, 11.181], [6.765, 12.299, 14.646], [3.126, 3.544, 0.376]]}}, "structure_relaxed_by_dft": {"cubic_cell_side_angstrom": 14.854, "positions_angstrom": {"Ge": [[7.764, 9.456, 2.708], [3.468, 7.452, 7.455], [6.698, 14.139, 7.344], [1.401, 0.715, 3.657], [3.368, 9.002, 10.844], [8.373, 13.29, 11.639], [13.854, 10.885, 10.622], [1.752, 2.46, 9.926], [6.699, 7.963, 5.911], [3.622, 5.617, 10.519], [5.594, 11.32, 5.147], [0.009, 2.96, 2.054], [11.351, 2.323, 1.599]], "Se": [[6.631, 14.134, 1.588], [1.033, 11.4, 9.446], [1.633, 3.081, 3.812], [6.714, 1.676, 7.417], [3.986, 5.239, 8.164], [10.685, 2.614, 6.962], [6.536, 13.5, 5.026], [7.791, 8.442, 0.514], [7.404, 6.376, 7.507], [5.055, 8.602, 12.489], [14.174, 10.06, 12.839], [7.48, 1.868, 11.574], [13.634, 2.741, 11.828], [2.888, 2.038, 7.849], [12.834, 9.01, 9.549], [6.64, 14.575, 12.706], [0.414, 14.538, 5.546], [13.096, 5.29, 6.414], [7.419, 11.2, 11.35], [1.865, 7.161, 10.928], [8.204, 7.556, 4.102], [5.195, 4.403, 4.976], [9.428, 11.146, 2.653], [4.993, 13.368, 8.781], [7.127, 10.223, 6.595], [0.596, 4.001, 0.023], [13.361, 6.588, 12.63], [3.274, 11.401, 5.795], [12.793, 3.767, 2.853], [4.147, 5.57, 14.41], [1.138, 0.411, 10.942], [13.734, 12.249, 1.12], [2.535, 11.196, 11.249], [4.391, 9.23, 8.699], [9.662, 3.807, 0.924], [5.665, 2.759, 1.743], [5.571, 10.39, 2.937], [3.307, 3.502, 11.462], [1.13, 7.679, 7.218], [12.442, 1.258, 14.58], [8.871, 13.347, 7.923], [9.996, 13.308, 13.448], [12.366, 12.478, 4.425], [9.187, 14.683, 9.831], [13.964, 10.795, 4.759], [9.401, 9.701, 14.259], [3.451, 14.487, 3.151], [6.715, 3.061, 13.419], [10.729, 0.408, 2.848], [4.425, 7.68, 5.27], [14.745, 0.594, 1.826]], "Te": [[12.618, 13.056, 7.979], [5.397, 1.907, 5.201], [2.543, 12.107, 3.448], [3.402, 7.188, 1.389], [5.946, 6.542, 11.299], [3.781, 11.874, 14.585], [0.776, 5.114, 6.867], [12.171, 12.838, 10.686], [10.137, 11.475, 5.11], [2.962, 14.377, 7.453], [11.939, 4.507, 12.516], [7.82, 1.658, 0.526], [8.556, 1.291, 3.931], [14.658, 9.958, 2.346], [9.756, 7.396, 7.652], [8.812, 9.622, 9.647], [13.764, 6.756, 0.519], [10.314, 1.017, 13.194], [11.751, 9.116, 0.695], [9.4, 3.432, 9.039], [9.393, 3.663, 5.002], [0.347, 12.189, 13.924], [13.297, 0.893, 8.604], [1.441, 8.333, 14.711], [3.573, 14.796, 11.708], [14.46, 3.949, 9.604], [3.168, 14.571, 14.411], [12.931, 7.505, 5.15], [10.647, 5.702, 9.936], [6.591, 4.895, 2.826], [0.157, 7.058, 3.395], [13.696, 1.712, 6.029], [10.972, 6.626, 1.579], [10.928, 8.874, 11.258], [6.595, 12.401, 14.652], [3.178, 3.407, 0.452]]}}, "run_times": ["melt and quench on a learned NEP in LAMMPS, and an anneal on PET-MAD-S 1.6, 6 runs (100 atoms): 1,336 to 1,431 s each on 4 vCPUs (AMD EPYC).", "r²SCAN+rVV10 relaxation in VASP, 6 runs (100 atoms): 754 to 2,055 s each on 16 vCPUs (AMD EPYC, Intel Xeon).", "r²SCAN response to a field in VASP, 4 runs (100 atoms): 2,480 to 11,367 s each on 16 vCPUs (AMD EPYC, Intel Xeon).", "r²SCAN+rVV10 force constants in VASP, 2 runs (100 atoms): 712 to 726 s each on 16 vCPUs (AMD EPYC, Intel Xeon).", "r²SCAN+rVV10 elastic constants in VASP, 6 runs (100 atoms): 1,032 to 1,551 s each on 16 vCPUs (AMD EPYC, Intel Xeon).", "HSE06 levels in VASP, 4 runs (100 atoms): 237 to 320 s each on 16 vCPUs (AMD EPYC, Intel Xeon).", "r²SCAN optical spectrum in VASP, 4 runs (100 atoms): 794 to 1,422 s each on 16 vCPUs (AMD EPYC)."]}